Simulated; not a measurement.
{"formula": "Tl3Mn2VF9", "space_group": "P-3m1", "property": "band gap", "method": {"name": "HSE06, without phonons or spin–orbit coupling, but for the values that name the coupling", "program": "dft", "known_error": "In our tests on 44 magnetic insulators of 3d metals, HSE06 missed the measured gap, mostly an edge of absorption, by 0.7 eV on average, and was usually too wide."}, "notes": ["HSE06 can hold up moments and open a false gap in a compound that is really a metal, as many with one d electron or a mixed valence are.", "That is with the moments along c, and is only an estimate, since a magnet's band edges may be other states in the two methods.", "The remaining notes are on the crystal's structure and ground state.", "r²SCAN+U can choose the wrong magnetic order, or give one to a crystal that really has none."], "caution": "The crystal's structure or ground state is in some doubt; see the notes after the results.", "structure": {"cell": {"a": 5.976, "c": 7.318}, "sites": [["Tl", "1a", 0, 0, 0], ["Tl", "2d", "1/3", "2/3", 0.3349], ["Mn", "2d", "1/3", "2/3", 0.8321], ["V", "1b", 0, 0, 0.5], ["F", "3e", 0.5, 0, 0], ["F", "6i", 0.1656, 0.8344, 0.6648]], "relaxed_in": "r²SCAN+U (U = 1.7 eV on Mn and 1 eV on V)", "starting_structure": "a calculated one from the Alexandria database"}, "values": {"band_gap_eV": 2.22, "gap_type": "direct", "valence_top_at": "L", "conduction_bottom_at": "L", "least_direct_gap_eV": 2.22, "band_gap_with_spin_orbit_eV": 2.02, "sizes_of_the_largest_moments_within_atomic_spheres_μB": {"Mn": 4.27, "V": 2.29}}, "ground_state": {"method": "r²SCAN+U", "program": "dft", "energy_above_hull_meV_per_atom": 1, "band_gap_eV": 1.35, "band_gap_with_spin_orbit_eV": 1.15, "magnetic_order": "ferrimagnetic", "kind_of_order_is_decided_in_this_method": false}, "notes_on_the_results": {"notes": ["Both edges belong to the majority spin.", "The valence bands are as high at M, to within 0.01 eV.", "The gap with spin–orbit coupling is HSE06's, less the 0.20 eV that the coupling takes from the gap in r²SCAN+U on this structure.", "The remaining notes are on the crystal's structure and ground state.", "The magnetic order is undecided, since the lowest states are too close to rank with confidence."]}, "run_times": {"this_property": ["HSE06 single point with band energies (15 atoms, 36 k-points, bands at 3 k-points, spin-polarised): 39 s on 16 vCPUs (AMD EPYC)."]}}